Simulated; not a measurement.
{"series": "Exchange of hydroxide, oxide or water for Cl⁻, and a proton, to give Ti(IV) with n × chloride, at a net charge of 0", "what_changes": "the number of ligands, n", "about": "These values are gathered from the members' own records, and the series may have further members that aren't given here. A pair of members is compared in the methods that have both. The methods disagree on it if two put it in opposite orders, each by more than any stated margin, and it's otherwise too close to tell if one is within that margin. Signs are counted likewise. A percentage is null where the mean size is within the margin. Agreement between methods doesn't show that they're right.", "quantities": [{"quantity": "log₁₀ K of exchange, with 12 outer waters", "methods_and_checks": ["Single points in def2-TZVPD and SMD water, with any CCSD(T) in a local approximation (DLPNO) and near its basis limit, on B3LYP-D4's structures and vibrations of the lowest forms that a learned potential proposed, at 25 °C. Any CCSD(T) has ωB97M-V's outer waters. All methods share their arrangements, which scatter by about 6 kJ/mol a solute, so small differences between members may be chance. We found too few measured constants of this sort to check it. As a rough guide, this is the check of our binding constants. Against 553 binding constants that were measured, or follow from measured constants, ωB97M-V's values with 12 outer waters were 2.5 powers of ten off on average (50% of their mean size), with a mean error of +1.8.", "The local approximation can err more for a metal's oxo ions than for other species. On seven such reactions it was within 0.04 eV of canonical CCSD(T) for four, and off by 1.0, 2.2 and 2.3 powers of ten for the rest, the last being for HMnO₄'s pKa with no outer waters, which it puts at −2.0 against the canonical −4.3 (about 50% off)."], "members": [{"member": "n = 1", "note": "[Ti(OH)₄(H₂O)₂] + Cl⁻ + H⁺ ⇌ [TiCl(OH)₃(H₂O)₂] + H₂O.", "ωB97M-V": 2.2, "PBE0-D3(BJ)": 1.7, "r²SCAN-D4": 0.2, "CCSD(T)": 4.4}, {"member": "n = 2", "note": "[TiCl(OH)₃(H₂O)₂] + Cl⁻ + H⁺ ⇌ [TiOCl₂(H₂O)₃] + H₂O. Its record lists a doubt.", "ωB97M-V": 2.5, "PBE0-D3(BJ)": 1.0, "r²SCAN-D4": -0.4}, {"member": "n = 3", "note": "[TiOCl₂(H₂O)₃] + Cl⁻ + H⁺ ⇌ [TiCl₃(OH)(H₂O)₂] + H₂O. Its record lists a doubt.", "ωB97M-V": -3.2, "PBE0-D3(BJ)": -3.4, "r²SCAN-D4": -3.3}, {"member": "n = 4", "note": "[TiCl₃(OH)(H₂O)₂] + Cl⁻ + H⁺ ⇌ [TiCl₄(H₂O)₂] + H₂O.", "ωB97M-V": -8.7, "PBE0-D3(BJ)": -7.4, "r²SCAN-D4": -7.9, "CCSD(T)": -5.0}]}, {"quantity": "log₁₀ K of exchange, with no outer waters", "methods_and_checks": ["Single points in def2-TZVPD and SMD water, with any CCSD(T) in a local approximation (DLPNO) and near its basis limit, on B3LYP-D4's structures and vibrations of the lowest forms that a learned potential proposed, at 25 °C. Each species' form was chosen by ωB97M-V, allowing for outer waters, and so needn't be its lowest without them, or in another method. We found too few measured constants of this sort to check it. As a rough guide, this is the check of our binding constants. Against 553 binding constants that were measured, or follow from measured constants, ωB97M-V's values with no outer waters were 9.3 powers of ten off on average (185% of their mean size), with a mean error of +9.3.", "The local approximation can err more for a metal's oxo ions than for other species. On seven such reactions it was within 0.04 eV of canonical CCSD(T) for four, and off by 1.0, 2.2 and 2.3 powers of ten for the rest, the last being for HMnO₄'s pKa with no outer waters, which it puts at −2.0 against the canonical −4.3 (about 50% off)."], "members": [{"member": "n = 1", "note": "[Ti(OH)₄(H₂O)₂] + Cl⁻ + H⁺ ⇌ [TiCl(OH)₃(H₂O)₂] + H₂O.", "ωB97M-V": 8.3, "PBE0-D3(BJ)": 11.6, "r²SCAN-D4": 10.2, "LC-ωPBE-D3(BJ)": 11.8, "CCSD(T)": 12.2}, {"member": "n = 2", "note": "[TiCl(OH)₃(H₂O)₂] + Cl⁻ + H⁺ ⇌ [TiOCl₂(H₂O)₃] + H₂O. Its record lists a doubt.", "ωB97M-V": 4.6, "PBE0-D3(BJ)": 7.3, "r²SCAN-D4": 5.2, "LC-ωPBE-D3(BJ)": 8.8}, {"member": "n = 3", "note": "[TiOCl₂(H₂O)₃] + Cl⁻ + H⁺ ⇌ [TiCl₃(OH)(H₂O)₂] + H₂O. Its record lists a doubt.", "ωB97M-V": 1.4, "PBE0-D3(BJ)": 6.2, "r²SCAN-D4": 5.8, "LC-ωPBE-D3(BJ)": 3.6}, {"member": "n = 4", "note": "[TiCl₃(OH)(H₂O)₂] + Cl⁻ + H⁺ ⇌ [TiCl₄(H₂O)₂] + H₂O.", "ωB97M-V": -1.6, "PBE0-D3(BJ)": 2.8, "r²SCAN-D4": 1.7, "LC-ωPBE-D3(BJ)": 1.0, "CCSD(T)": 3.7}]}, {"quantity": "the product's shortest bond from the centre to that ligand, in Å", "methods_and_checks": ["B3LYP-D4 in C-PCM water, with no outer waters. Each species' form was chosen by ωB97M-V, allowing for outer waters, and so needn't be its lowest without them, or in another method."], "members": [{"member": "n = 1", "note": "In [TiCl(OH)₃(H₂O)₂].", "B3LYP-D4": 2.447}, {"member": "n = 2", "note": "In [TiOCl₂(H₂O)₃].", "B3LYP-D4": 2.342}, {"member": "n = 3", "note": "In [TiCl₃(OH)(H₂O)₂].", "B3LYP-D4": 2.271}, {"member": "n = 4", "note": "In [TiCl₄(H₂O)₂].", "B3LYP-D4": 2.249}]}]}